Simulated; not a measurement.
{"formula": "Na2CeSnSe4", "space_group": "P2/m", "property": "relaxed structure and formation energy", "method": {"name": "r²SCAN+rVV10", "program": "dft", "known_error": "On compounds with a large volume per atom in our tests, it missed measured formation enthalpies by 0.06 eV per atom and volumes by 1.7% on average. Its competing phases and elements may have used any of our builds. Put on one zero, their energies agreed within 0.13 meV per atom in nine of ten, but about one magnetic run in fifty ended in another state."}, "notes": ["A learned potential took the relaxation's first steps, and DFT finished it. No distortion of lower symmetry was looked for, except any that an order of spins or orbitals brings, so the crystal may be unstable against one.", "The values with spin–orbit coupling rest on a further run, with no atom moved and the spins started along c. All the others leave it out.", "The hull is built from a list of measured and predicted phases of these elements, in the same method. Most of those were relaxed by a learned potential and then loosely by DFT, which in a few left the potential's cell as it was.", "The states at the Fermi level are averaged over about 0.1 eV.", "A label such as Na1 counts that element's sites, in the structure's order.", "The formation energy is relative to bcc Na, fcc Ce, grey Sn and trigonal Se.", "Our list of phases has no other structure of this formula, so none was compared.", "r²SCAN leaves the 4f electron of trivalent Ce at the Fermi level, which can make an insulator a metal. A partly filled 4f shell has several states in r²SCAN, and a calculation can end in one that is up to 0.1 eV per atom above the lowest.", "r²SCAN+rVV10 can give a metal moments that are too large, or that the real one lacks, and can choose the wrong order.", "The moment on Ce is the spin alone, without the orbital moment, which opposes the spin and is usually larger."], "caution": "Some of these results are doubtful; see the notes after them.", "structure": {"cell": {"a": 7.273, "b": 4.171, "c": 7.288, "beta": 109.19}, "sites": [["Na", "1a", 0, 0, 0], ["Na", "1f", 0, 0.5, 0.5], ["Ce", "1e", 0.5, 0.5, 0], ["Sn", "1g", 0.5, 0, 0.5], ["Se", "2m", 0.2625, 0, 0.7498], ["Se", "2n", 0.2639, 0.5, 0.2569]], "relaxed_in": "r²SCAN+rVV10", "before_relaxation": {"source": "a calculated one from the Alexandria database", "space_group": "P2/m", "cell": {"a": 7.298, "b": 4.248, "c": 7.452, "beta": 109.17}, "sites": [["Na", "1a", 0, 0, 0], ["Na", "1f", 0, 0.5, 0.5], ["Ce", "1e", 0.5, 0.5, 0], ["Sn", "1g", 0.5, 0, 0.5], ["Se", "2m", 0.2696, 0, 0.7625], ["Se", "2n", 0.2685, 0.5, 0.2428]]}}, "values": {"formation_energy_eV_per_atom": -1.36, "energy_above_hull_meV_per_atom": 30, "cohesive_energy_eV_per_atom": 3.97, "band_gap_eV": 0.0, "states_at_fermi_level_per_eV_per_atom": 0.93, "unenhanced_sommerfeld_coefficient_mJ_per_K2_per_mol_of_atoms": 2.19, "density_g_per_cm3": 4.94, "volume_Å3_per_atom": 26.1, "magnetic_order": "ferromagnetic", "kind_of_order_is_decided_in_this_method": false, "net_moment_μB_per_formula_unit": 0.76, "formation_energy_with_spin_orbit_eV_per_atom": -1.357, "band_gap_with_spin_orbit_eV": 0.0, "states_at_fermi_level_with_spin_orbit_per_eV_per_atom": 0.92, "dimensions_of_bonding": 3, "is_polar": false, "nearest_neighbours_Å": {"Sn–Se": 2.89, "Ce–Se": 2.93, "Na–Se": 3.0}, "neighbours": {"Na1": "6 Se (4 at 3.03 and 2 at 3.04 Å) [NaSe₆ octahedron]", "Na2": "6 Se (4 at 3.00 and 2 at 3.01 Å) [NaSe₆ octahedron]", "Ce": "6 Se at 2.93 Å [CeSe₆ octahedron]", "Sn": "6 Se (2 at 2.89 and 4 at 2.90 Å) [SnSe₆ octahedron]", "Se1": "1 Sn at 2.89 Å, 2 Ce at 2.93 Å and 3 Na (2 at 3.00 and 1 at 3.04 Å)", "Se2": "2 Sn at 2.90 Å, 1 Ce at 2.93 Å and 3 Na (1 at 3.01 and 2 at 3.03 Å)"}, "lowest_mixture_of_other_formulas": [{"formula": "NaCeSe2", "space_group": "R-3m", "share_of_atoms": 0.5, "formation_energy_eV_per_atom": -1.948, "structure_is_from": "the Materials Project"}, {"formula": "Na2SnSe3", "space_group": "C2/c", "share_of_atoms": 0.375, "formation_energy_eV_per_atom": -0.949, "structure_is_by_analogy": true}, {"formula": "SnSe", "space_group": "Pnma", "share_of_atoms": 0.125, "formation_energy_eV_per_atom": -0.478, "structure_is_from": "the Materials Project"}], "energy_above_that_mixture_meV_per_atom": 30}, "notes_on_the_results": {"notes": ["Another state ties with parallel spins, which are shown by convention.", "Through its 6 Se, Na1 shares edges with 6 Na, 4 Ce and 2 Sn, and corners with 6 Sn. Through its 6 Se, Na2 shares edges with 6 Na, 2 Ce and 4 Sn, and corners with 6 Ce. Through its 6 Se, Ce shares edges with 6 Na, 2 Ce and 4 Sn, and corners with 6 Na. Through its 6 Se, Sn shares edges with 6 Na, 4 Ce and 2 Sn, and corners with 6 Na.", "The magnetic order is undecided, since the lowest states are too close to rank with confidence."]}, "run_times": {"relaxation_and_ground_state": ["The learned potential PET-MAD, first guess at the structure, which DFT may not use (8 atoms): 26 s on 4 vCPUs (AMD EPYC).", "r²SCAN+rVV10 single point, 3 runs (8 atoms): from 14 s (144 k-points, light settings) to 24 s (48 k-points, spin-polarised) on 4 vCPUs (Intel Xeon), summing to 59 s.", "r²SCAN+rVV10 relaxation (8 atoms, 200 k-points, spin-polarised, 6 steps): 4.6 min on 16 vCPUs (Intel Xeon).", "r²SCAN+rVV10 single point, 14 runs (spin-polarised): from 17 s (16 atoms, 100 k-points, light settings) to 2.1 min (16 atoms, 216 k-points) on 16 vCPUs, summing to 13 min.", "r²SCAN+rVV10 relaxation (8 atoms, 200 k-points, 6 steps): 19 s on 16 vCPUs (Intel Xeon).", "r²SCAN+rVV10 single point with band energies (8 atoms, 432 k-points, bands at 299 k-points, spin-polarised): 87 s on 16 vCPUs (AMD EPYC).", "r²SCAN+rVV10 single point with density of states (8 atoms, 96 k-points, 768-point k-mesh for the density of states, spin-polarised): 31 s on 16 vCPUs (AMD EPYC).", "r²SCAN+rVV10+SOC single point with density of states (8 atoms, 96 k-points, 768-point k-mesh for the density of states): 9.1 min on 16 vCPUs (Intel Xeon).", "Together these used 7.7 vCPU-hours."]}}